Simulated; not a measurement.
{"formula": "La6CmO12", "space_group": "R-3", "property": "magnetic ground state among collinear orders", "method": {"name": "r²SCAN", "program": "dft", "known_error": "On compounds of Ce, Yb and the actinides in our tests, it told rightly whether a magnet has a net moment or is an antiferromagnet in 29 of 41, and gave moments to 30 of 43 that have no magnetic order."}, "notes": ["The moments are spins alone, and a site's is that within a sphere whose radius is about 0.4 of its atom's shortest bond.", "A label such as O2 counts that element's sites, in the structure's order.", "The values with spin–orbit coupling rest on a further run, with no atom moved and the spins started along c. All the others leave it out.", "Nearly all the compounds of Cm from which the hull is built are copies of like elements' compounds, so a missing competing phase is likelier than usual.", "A partly filled 5f shell has several states in r²SCAN, and a calculation can end in one that is up to 0.1 eV per atom above the lowest, with another gap and another ranking of the magnetic orders.", "The moments on curium are the spins alone, without the orbital moment, which opposes the spin and is usually as large or larger. The real moments on curium, and their order, may be quite different, or they may vanish.", "r²SCAN puts the filled 5f levels of curium too high and the empty ones too low, so the real gap may be much wider than r²SCAN's, as it was by 1.5 to 2 eV in our tests of three dioxides."], "caution": "Some of these results are doubtful; see the notes after them.", "structure": {"cell": {"a": 10.453, "c": 10.002}, "sites": [["La", "18f", 0.0447, 0.2538, 0.6465], ["Cm", "3a", 0, 0, 0], ["O", "18f", 0.0356, 0.2265, 0.4036], ["O", "18f", 0.0438, 0.1911, 0.8933]], "relaxed_in": "r²SCAN", "starting_structure": "a guess, made by putting other elements into another crystal's structure, with its cell estimated from like compounds, by learned potentials and a fit to DFT's volumes"}, "values": {"magnetic_order": "ferromagnetic", "kind_of_order_is_decided_in_this_method": false, "net_moment_μB_per_formula_unit": 4.0, "magnetisation_T": 0.15, "site_moments_μB": {"Cm": 4.64, "O2": -0.18}, "with_spin_orbit": {"sizes_of_spin_moments_μB": {"Cm": 4.35, "O": {"from": 0.01, "to": 0.15}}, "net_spin_moment_μB_per_formula_unit": 3.88}, "without_it_on_the_same_k_points": {"sizes_of_spin_moments_μB": {"Cm": 4.64, "O": {"from": 0.01, "to": 0.18}}, "net_spin_moment_μB_per_formula_unit": 4.0}, "list_of_orders": [{"order": "spins opposed in all of the Cm–Cm pairs at 6.89 Å", "energy_meV_per_magnetic_atom": -0.1}, {"order": "parallel spins", "energy_meV_per_magnetic_atom": 0}, {"order": "spins opposed in 2/3 of the Cm–Cm pairs at 6.89 Å", "energy_meV_per_magnetic_atom": 0.0}, {"order": "spins opposed in 1/3 of the Cm–Cm pairs at 6.89 Å", "energy_meV_per_magnetic_atom": 0.2}]}, "ground_state": {"method": "r²SCAN", "program": "dft", "energy_above_hull_meV_per_atom": 0}, "notes_on_the_results": {"notes": ["By their coarse meshes of k-points, the list's energies can be several meV off.", "The lowest orders that were compared lie within 1 meV per magnetic atom of each other, so in this method the crystal would order only below about 10 K, if at all, unless other pairs of spins couple more strongly.", "The magnetic order is undecided, since the lowest states are too close to rank with confidence. One of them has opposed spins and no net moment, and the values are for another.", "This is the lowest state found from four collinear starts. The list's distances and energies, per Cm, are from rougher runs with fewer k-points, on the structure relaxed from parallel spins. With the full k-points, and relaxed only where that promised a gain, the best other state lies within 0.1 meV per Cm of it. The gap depends on the order: in r²SCAN and on the same k-points, another state, with opposed spins and no net moment, has a gap that is 0.20 eV wider."]}}